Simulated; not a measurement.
{"reaction": "Bi(OiPr)3 → BiH(OiPr)2 + Me2CO", "what": "β-Hydride elimination from OiPr in triisopropoxobismuth, in the gas", "ligands": {"OiPr": "isopropoxo"}, "about": "Each species is calculated as one uncharged molecule in vacuum, in its lowest form found, whatever its form in a real solid, liquid or vapour. Molecules are chosen to fill series, and some have never been made.", "series": ["β-Hydride elimination from OiPr in M(OiPr)3, in the gas", "β-Hydride elimination from X in BiX3, in the gas"], "method": {"program": "The DFT code, in Gaussian basis sets, with all electrons and scalar relativity (X2C).", "structures": "Shapes, conformers and spins were searched with the learned potential OrbMol-v2. The lowest few of each spin were then relaxed in PBE0-D3(BJ), which also gave the harmonic vibrations. That used x2c-TZVPPall on C and H, and the energies' basis on other atoms.", "energies": "Single points on those structures, each with a search for lower electronic states, in x2c-TZVPPall (quadruple zeta from K on) with added diffuse functions, and with no counterpoise correction. Open shells are unrestricted, and so is a singlet where that lowers it. Each species has the spin that is lowest in ωB97M-V, which is the main method. ωB97M(2) is a double hybrid.", "CCSD(T)": "On restricted Hartree–Fock orbitals, in x2c-TZVPPall, plus MP2's change on going to x2c-QZVPPall with added diffuse functions. Hf to Hg instead have cc-pwCVTZ-PP and cc-pwCVQZ-PP, with core potentials. The valence is correlated, with any shells just under it, and the rest is frozen. It isn't extrapolated to a complete basis.", "thermal_terms": "An ideal gas at 1 bar, of rigid rotors with PBE0-D3(BJ)'s unscaled harmonic vibrations. The entropy of modes under about 100 cm⁻¹ is damped by Grimme's formula. Only one conformer counts, so entropies and free energies of floppy molecules are rough. All the methods share these terms, and the spin–orbit shift.", "charges_and_bond_orders": "Intrinsic charges and spin populations come from the DFT code's own form of intrinsic atomic orbitals, and bond orders are Wiberg–Mayer indices in similar orbitals.", "spin_orbit_coupling": "Its shift is that of self-consistent two-component PBE0, in a triple-zeta basis with spin–orbit core potentials on heavy atoms. A light degenerate radical has its first-order lowering instead, and a free F, Cl or Br atom has its hydride's shift plus that lowering (an atom's from the DFT code's built-in PBE atom)."}, "check_against_measurements": "This kind of step is unchecked, as the check had no such case. On 16 measured enthalpies of reductive elimination (of H2, CH4, SiH4 or a halogen, mostly from groups 13 and 14), ωB97M-V is off by a mean of 11 kJ/mol (3.7%), and passes the marks that were set beforehand.", "check_of_the_search": "Of 139 random reactions that were searched again, with 2.5 times the effort and other random starts, 0 of 263 species and 2 of 32 saddles came out over 4 kJ/mol lower. The largest fall in a barrier was 41 kJ/mol (13%). The reaction enthalpies moved by a mean of 0.1 kJ/mol (0.04%). That leaves out 1 whose repeat hadn't ended.", "products_less_reactants": {"enthalpy_at_298_K_kJ_per_mol": {"ωB97M-V": 95.4, "PBE0-D3(BJ)": 94.7, "r²SCAN-D4": 96.2, "ωB97M(2)": 100.2, "CCSD(T)": 99.8}, "agreement": "The 5 values agree on its sign. They span 5 kJ/mol, or 6% of ωB97M-V's.", "its_parts_kJ_per_mol": {"ωB97M-V electronic energy": 119.9, "spin–orbit shift": -5.9, "PBE0-D3(BJ) zero-point energy": -19.9, "heating to 298 K": 1.3}, "PBE0-D3(BJ)_entropy_at_298_K_J_per_mol_K": 202, "ωB97M-V_Gibbs_energy_at_1_bar_kJ_per_mol": {"298 K": 35, "500 K": -8, "700 K": -50}, "D3(BJ)_dispersion's_part_of_PBE0's_value_kJ_per_mol": 21.3}, "barrier": {"path": "One step, in the reactant's spin, in which a hydrogen moves from the ligand's β carbon to the centre, through a four-membered ring. No other mechanism was searched, and one may be faster.", "search": "It's the lowest found in 48 tries with the learned potential OrbMol-v2, refined in PBE0-D3(BJ). Only the potential's own saddle, which lies close by, was followed downhill to both sides.", "check_against_measurements": "This reaction counts as unchecked, as the check had too few cases like it. A check on 9 measured activation energies (of β-hydride elimination from alkyls of B, Al and Ga, and of the decay of SiH4, Si2H6 and GeH4) missed its marks, as only 5 gave a saddle in PBE0. With ωB97M-V added for such saddles, 9 of the same cases give one, and ωB97M-V is off by a mean of 10 kJ/mol (6.3%), and most on Si2H6, whose saddle lies under its products. Its changes between like molecules are 83% off, and too few are clear for a verdict.", "from_the_separate_reactants_to_the_saddle_without_tunnelling": {"enthalpy_at_298_K_kJ_per_mol": {"ωB97M-V": 153.4, "PBE0-D3(BJ)": 139.3, "r²SCAN-D4": 129.9, "ωB97M(2)": 153.6, "CCSD(T)": 153.5}, "agreement": "The 5 values agree on its sign. They span 24 kJ/mol, or 15% of ωB97M-V's.", "its_parts_kJ_per_mol": {"ωB97M-V electronic energy": 170.7, "spin–orbit shift": -0.7, "PBE0-D3(BJ) zero-point energy": -16.0, "heating to 298 K": -0.6}, "PBE0-D3(BJ)_entropy_at_298_K_J_per_mol_K": 7, "ωB97M-V_Gibbs_energy_at_1_bar_kJ_per_mol": {"298 K": 151, "500 K": 149, "700 K": 146}, "D3(BJ)_dispersion's_part_of_PBE0's_value_kJ_per_mol": 3.5}, "saddle_in_PBE0-D3(BJ)": {"imaginary_wavenumber_cm⁻¹": 492, "breaking": [{"bond": "C–H", "length_Å": 1.443, "order": 0.4}, {"bond": "Bi–O", "length_Å": 2.458, "order": 0.24}], "forming": [{"bond": "Bi–H", "length_Å": 1.965, "order": 0.42}], "moving_hydrogen's_intrinsic_charge_e": -0.09, "centre's_intrinsic_charge_e": 1.38, "atoms_Å": "Bi 0.000 0.000 0.000; C -2.081 0.123 3.112; C -0.787 0.654 2.533; C -0.477 2.098 2.867; O 0.199 -0.169 2.444; H -1.934 0.009 4.190; H -2.922 0.796 2.944; H -2.304 -0.861 2.701; H -1.276 0.894 1.197; H -0.129 2.127 3.904; H 0.323 2.475 2.230; H -1.353 2.740 2.772; C -0.987 3.282 -1.315; C -0.328 2.231 -2.190; C -0.778 2.337 -3.634; O -0.644 0.931 -1.734; H -0.769 4.287 -1.682; H -0.618 3.213 -0.289; H -2.070 3.141 -1.309; H 0.758 2.378 -2.144; H -0.523 3.315 -4.049; H -0.298 1.567 -4.240; H -1.860 2.202 -3.702; C 3.457 2.480 0.856; C 2.600 1.242 1.022; C 3.369 -0.028 0.709; O 1.487 1.398 0.155; H 2.876 3.377 1.074; H 4.314 2.449 1.532; H 3.824 2.553 -0.170; H 2.247 1.178 2.057; H 4.258 -0.111 1.337; H 2.757 -0.913 0.906; H 3.681 -0.036 -0.338"}}, "rates": {"method": "Transition-state theory for this one path, with no tunnelling or recrossing. It's capped where the step or its reverse would outrun the collisions of hard spheres 5 Å across. It's the forward rate alone, in the high-pressure limit, so a small molecule at a reactor's pressure can be far slower, and a surface far faster. The rates aren't checked against measurements, and an error of 10 kJ/mol changes one 8-fold at 300 °C. The methods share their entropies, whose error can be tenfold too, and isn't in the spread.", "200 °C": {"log10_of_the_rate_per_s": {"ωB97M-V": -3.5, "PBE0-D3(BJ)": -1.9, "r²SCAN-D4": -0.9, "ωB97M(2)": -3.5, "CCSD(T)": -3.5}, "spread_across_methods_in_powers_of_ten": 2.6, "in_ωB97M-V": {"set_by": "the saddle", "ΔH_kJ_per_mol": 153, "log10_of_the_prefactor_of_exp(−ΔH/RT)_per_s": 13.4}}, "300 °C": {"log10_of_the_rate_per_s": {"ωB97M-V": -0.4, "PBE0-D3(BJ)": 0.9, "r²SCAN-D4": 1.7, "ωB97M(2)": -0.4, "CCSD(T)": -0.4}, "spread_across_methods_in_powers_of_ten": 2.2, "in_ωB97M-V": {"set_by": "the saddle", "ΔH_kJ_per_mol": 153, "log10_of_the_prefactor_of_exp(−ΔH/RT)_per_s": 13.5}}, "400 °C": {"log10_of_the_rate_per_s": {"ωB97M-V": 1.8, "PBE0-D3(BJ)": 2.8, "r²SCAN-D4": 3.6, "ωB97M(2)": 1.7, "CCSD(T)": 1.7}, "spread_across_methods_in_powers_of_ten": 1.8, "in_ωB97M-V": {"set_by": "the saddle", "ΔH_kJ_per_mol": 153, "log10_of_the_prefactor_of_exp(−ΔH/RT)_per_s": 13.6}}}, "species": [{"species": "Bi(OiPr)3", "name": "triisopropoxobismuth", "formula": "C9H21BiO3", "spin": "singlet", "starts_relaxed": {"by the learned potential": 56, "by DFT, until clearly higher": 2}, "in_PBE0-D3(BJ)": {"bonds_to_the_centre": [{"ligand": "OiPr", "count": 3, "distances_Å": {"Bi–O": 2.052}, "bond_order": 0.74, "relaxed_force_constant_N_per_m": 265, "ligand's_intrinsic_charge_e": -0.49}], "angles_degrees": {"O–Bi–O": [97, 98]}, "centre's_charge_e": {"intrinsic": 1.46, "Bader": 1.81}, "dipole_moment_D": 0.36, "highest_filled_level_eV": -7.25, "orbital_gap_eV": 6.57, "zero_point_energy_kJ_per_mol": 769.6, "entropy_at_298_K_J_per_mol_K": 578, "strongest_harmonic_infrared_bands_[cm⁻¹,km/mol]": [[990, 187], [1141, 144], [1163, 180], [3045, 126], [3130, 246]], "atoms_Å": "Bi 0.000 0.000 0.000; C -2.397 1.318 2.616; C -0.903 1.554 2.510; C -0.277 1.872 3.852; O -0.257 0.401 1.996; H -2.593 0.456 3.259; H -2.902 2.188 3.041; H -2.824 1.125 1.630; H -0.740 2.409 1.839; H -0.425 1.037 4.540; H 0.796 2.038 3.745; H -0.726 2.766 4.289; C -2.019 3.704 -0.777; C -0.821 2.803 -0.996; C -0.273 2.909 -2.406; O -1.231 1.472 -0.727; H -1.756 4.749 -0.956; H -2.390 3.608 0.244; H -2.824 3.427 -1.461; H -0.027 3.102 -0.298; H 0.016 3.937 -2.636; H 0.608 2.275 -2.521; H -1.031 2.593 -3.126; C 3.145 2.916 -0.032; C 2.351 1.865 0.717; C 3.210 1.084 1.692; O 1.779 0.993 -0.245; H 2.502 3.462 -0.724; H 3.596 3.629 0.661; H 3.941 2.441 -0.609; H 1.559 2.369 1.288; H 3.682 1.750 2.418; H 2.603 0.361 2.239; H 3.994 0.549 1.152"}}, {"species": "BiH(OiPr)2", "name": "hydridodiisopropoxobismuth", "formula": "C6H15BiO2", "spin": "singlet", "starts_relaxed": {"by the learned potential": 32, "by DFT, until clearly higher": 3}, "in_PBE0-D3(BJ)": {"bonds_to_the_centre": [{"ligand": "H", "count": 1, "distances_Å": {"Bi–H": 1.802}, "bond_order": 0.94, "relaxed_force_constant_N_per_m": 187, "ligand's_intrinsic_charge_e": -0.14}, {"ligand": "OiPr", "count": 2, "distances_Å": {"Bi–O": 2.065}, "bond_order": 0.75, "relaxed_force_constant_N_per_m": 268, "ligand's_intrinsic_charge_e": -0.49}], "angles_degrees": {"H–Bi–O": [88, 95], "O–Bi–O": [98]}, "centre's_charge_e": {"intrinsic": 1.09, "Bader": 1.5}, "dipole_moment_D": 1.63, "highest_filled_level_eV": -7.39, "orbital_gap_eV": 6.42, "zero_point_energy_kJ_per_mol": 530.2, "entropy_at_298_K_J_per_mol_K": 484, "strongest_harmonic_infrared_bands_[cm⁻¹,km/mol]": [[984, 111], [1146, 147], [1159, 104], [1788, 253], [3130, 87]], "atoms_Å": "Bi 0.000 0.000 0.000; H -1.068 0.614 1.315; C -2.805 -1.888 -2.617; C -1.548 -1.089 -2.340; C -1.293 -0.045 -3.412; O -1.699 -0.482 -1.070; H -2.963 -2.635 -1.838; H -3.670 -1.222 -2.632; H -2.740 -2.396 -3.581; H -0.694 -1.788 -2.329; H -0.381 0.518 -3.203; H -2.126 0.662 -3.445; H -1.193 -0.510 -4.396; C -0.620 3.682 0.387; C -0.667 2.834 -0.869; C -0.461 3.665 -2.119; O 0.354 1.847 -0.836; H 0.348 4.182 0.463; H -1.404 4.442 0.376; H -0.761 3.067 1.278; H -1.651 2.349 -0.936; H -0.514 3.038 -3.009; H 0.521 4.142 -2.093; H -1.223 4.444 -2.198"}}, {"species": "Me2CO", "name": "acetone", "formula": "C3H6O", "smiles": "CC(C)=O", "spin": "singlet"}], "run_times": ["search over shapes, conformers and spins, with the learned potential OrbMol-v2, 3 runs (10 to 34 atoms): 17 to 527 s each on 4 vCPUs (AMD EPYC, Intel Xeon).", "PBE0-D3(BJ) relaxations and vibrations, in the DFT code, 2 runs (24 to 34 atoms): 446 to 694 s each on 16 vCPUs (AMD EPYC).", "single points in four functionals, with PBE0's charges and bond orders, in the DFT code, 3 runs (24 to 34 atoms): 129 to 334 s each on 16 vCPUs (AMD EPYC).", "PBE0-D3(BJ) relaxations and vibrations, in the DFT code (10 atoms): 15 s on 4 vCPUs (AMD EPYC).", "single points in four functionals, with PBE0's charges and bond orders, in the DFT code (10 atoms): 29 s on 4 vCPUs (AMD EPYC).", "PBE0 single points without and with spin–orbit coupling, in the DFT code, 2 runs (34 atoms): 32 to 39 s each on 16 vCPUs (AMD EPYC).", "CCSD(T) in a triple-zeta basis, and MP2 in a quadruple-zeta one, in the DFT code, 3 runs (24 to 34 atoms): 27 to 70 s each on one H200.", "PBE0 single points without and with spin–orbit coupling, in the DFT code (24 atoms): 24 s on 8 vCPUs (AMD EPYC).", "PBE0 single points without and with spin–orbit coupling, in the DFT code (10 atoms): 5 s on 4 vCPUs (AMD EPYC).", "CCSD(T) in a triple-zeta basis, and MP2 in a quadruple-zeta one, in the DFT code (10 atoms): 11 s on 8 vCPUs (AMD EPYC).", "search for the saddle point, with the learned potential OrbMol-v2 (34 atoms): 1,402 s on 4 vCPUs (AMD EPYC).", "PBE0-D3(BJ) saddle search and vibrations, in the DFT code (34 atoms): 460 s on 16 vCPUs (Intel Xeon)."]}